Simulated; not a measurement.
{"formula": "Na3VOS3", "space_group": "Cmc2_1", "property": "orbital make-up of the electronic states", "method": {"name": "r²SCAN, with Löwdin's projections of the states", "program": "our DFT code", "known_error": "In our tests on 61 crystals, our DFT code and VASP agreed within 0.05 eV on a centre and 1 point on a share nine times in ten, but another choice of orbitals often changes a share by 10 to 60% of itself, and typically moves a centre by 0.1 eV, or by 0.3 for an early metal's d and 0.7 for a metal's p."}, "notes": ["Our DFT code projects the states on free atoms' orbitals, made orthogonal by Löwdin's method, and our own script averages over energy, so counts and shares are approximate.", "A shell's centre is the mean energy of the middle 80% of its filled states, over all its element's atoms, and its marks are the means around their 10% and 90% points. Its count includes its share of the bonds, so a formally empty shell has one too.", "What a shell has below the lowest energy that is counted, as in the 2s bands of N, O and F, is left out, so its count can be short.", "Energies are from the valence-band top, and states are counted down to −12 eV. A shell may have gaps between its marks, so its centre is a mean and needn't be a level. Weight in a distant band can pull a mark far out, and the centre too.", "The shares of the highest filled and the lowest empty state are means over any states that are degenerate with them. Those within 0.3 eV can differ, since a flatter band nearby can outweigh that state.", "The rest of the states lies in shells that aren't named, such as most elements' outer s, or in no orbital, as between the atoms. Most metals' empty p shells aren't projected on, so their neighbours' counts and shares take in part of that weight.", "The remaining notes are on the crystal's structure and ground state.", "In our tests on thirteen oxides of pentavalent V, the gap in r²SCAN was from 13% narrower than the measured one to 30% wider, and more often wider."], "values": {"filled_shells": {"V 3d": {"electrons_per_atom": 3.5, "centre_eV": -2.77, "lower_mark_eV": -5.1, "upper_mark_eV": -1.5}, "O 2p": {"electrons_per_atom": 4.8, "centre_eV": -3.47, "lower_mark_eV": -3.8, "upper_mark_eV": -1.4}, "S 3p": {"electrons_per_atom": 4.9, "centre_eV": -1.39, "lower_mark_eV": -2.6, "upper_mark_eV": -0.3}}, "shares_within_0.3_eV_of_the_valence_band_top_percent": {"S 3p": 94, "O 2p": 3, "V 3d": 1, "the rest": 1}, "shares_within_0.3_eV_of_the_conduction_band_bottom_percent": {"V 3d": 65, "S 3p": 23, "O 2p": 4, "the rest": 7}, "shares_of_the_highest_filled_state_percent": {"S 3p": 98, "the rest": 1}, "shares_of_the_lowest_empty_state_percent": {"V 3d": 65, "S 3p": 23, "O 2p": 2, "the rest": 10}}, "structure": {"cell": {"a": 9.652, "b": 11.871, "c": 5.87}, "sites": [["Na", "4a", 0, 0.1186, 0], ["Na", "8b", 0.2065, 0.3794, 0.02], ["V", "4a", 0, 0.2965, 0.419], ["O", "4a", 0, 0.3014, 0.1374], ["S", "4a", 0, 0.1187, 0.5158], ["S", "8b", 0.1895, 0.376, 0.5344]], "relaxed_in": "r²SCAN", "starting_structure": "a measured one from the Crystallography Open Database"}, "ground_state": {"method": "r²SCAN", "program": "our DFT code", "energy_above_hull_meV_per_atom": 0, "magnetic_order": "none"}, "run_times": {"this_property": ["Our DFT code, r²SCAN single point with density of states (16 atoms, 80 k-points, 640-point k-mesh for the density of states): 77 s on 16 vCPUs (AMD EPYC)."]}}